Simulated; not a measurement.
{"formula": "Cu2FeO4", "space_group": "Imma", "property": "band gap and magnetic moments under pressure", "method": {"name": "r²SCAN+U (U = 2.5 eV on Fe), from cells of slightly less and more volume with the shape and atoms relaxed, at 0 K", "program": "dft", "known_error": "In our tests of r²SCAN on nine mostly stiff crystals without moments, the gap's dE/d ln V was on average 1.0 eV from the measured one and its dE/dP 7 meV per GPa, though a soft crystal's error per GPa can be many times that, and those tests say nothing of a magnet's slopes."}, "notes": ["The remaining notes are on the crystal's structure and ground state.", "r²SCAN binds monovalent Cu in oxides too weakly against divalent Cu and the metal, by about 0.1 eV for each Cu atom in our test against measurement. So it makes Cu₂O unstable against CuO and Cu, though the real one is stable.", "r²SCAN+U can choose the wrong magnetic order, or give one to a crystal that really has none."], "caution": "Some of these results are doubtful; see the notes after them.", "values": {"gap_slope_with_pressure_meV_per_GPa": -6.6, "gap_slope_with_log_volume_eV": 1.13, "least_direct_gap_slope_with_log_volume_eV": -0.63, "log_moment_slope_with_log_volume": 0.08, "hydrostatic_bulk_modulus_GPa": 171}, "structure": {"cell": {"a": 6.06, "b": 6.039, "c": 7.828}, "sites": [["Cu", "4c", 0.25, 0.25, 0.25], ["Cu", "4e", 0, 0.25, 0.6195], ["Fe", "4a", 0, 0, 0], ["O", "8h", 0, 0.0287, 0.2544], ["O", "8i", 0.2202, 0.25, -0.0018]], "relaxed_in": "r²SCAN+U (U = 2.5 eV on Fe)", "starting_structure": "a calculated one, made by putting other elements into a structure from the Materials Project or the Crystallography Open Database and relaxing it with the learned potential PET-OMat"}, "ground_state": {"method": "r²SCAN+U", "program": "dft", "energy_above_hull_meV_per_atom": 80, "band_gap_eV": 0.07, "magnetic_order": "antiferromagnetic"}, "notes_on_the_results": {"notes": ["With 1% less and more volume (steps of 0.01 in ln V), and the shape and atoms relaxed, in the same magnetic order, the pressure changes by +1.74 and −1.68 GPa, which is a bulk modulus of 171 GPa. Each 1% of volume changes a by 0.18%, b by 0.22% and c by 0.60%.", "The r²SCAN+U gap changes by −12 meV when squeezed and by +11 meV when stretched, so dE/d ln V is 1.13 eV and dE/dP is −6.6 meV per GPa.", "The least direct gap changes by +6 meV when squeezed and by −7 meV when stretched, so its dE/d ln V is −0.63 eV and its dE/dP is 3.7 meV per GPa.", "The integral of the spin density's size, which is 1.00 μB per atom, changes by −0.08% when squeezed and by +0.07% when stretched, so d ln m/d ln V is 0.08.", "A slope of under 1 eV in the volume is within the method's error, so even its sign is unsure.", "The remaining notes are on the crystal's structure and ground state.", "Another structure of this formula, one from Alexandria in space group I4_1/amd, lies 15 meV per atom below the crystal.", "In its magnetic order, a distortion shifts atoms by up to 0.02 Å, which is averaged out in the structure that is given.", "The crystal has moments on Cu, which has no U, and in our tests on such compounds so narrow a gap in r²SCAN+U was typically a seventh of HSE06's."]}, "run_times": {"this_property": ["r²SCAN+U relaxation in a fixed cell, 6 runs (28 atoms, 336 k-points, spin-polarised): from 50 s (1 step) to 2.2 min (6 steps) on 16 vCPUs, summing to 9.7 min.", "r²SCAN+U single point with band energies, 3 runs (28 atoms, 336 k-points, spin-polarised): from 2.5 min (bands at 108 k-points) to 4.4 min (bands at 171 k-points) on 16 vCPUs (Intel Xeon), summing to 10 min.", "Together these used 5.4 vCPU-hours."]}}